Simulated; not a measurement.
{"formula": "In(IO3)2(OH)·H2O", "space_group": "P-1", "property": "Bader charges", "method": {"name": "r²SCAN+rVV10, with Bader's analysis of the density", "program": "our DFT code", "known_error": "In our tests on over 100 crystals, our DFT code's and VASP's mean charges of an element differed by 0.01 e in the median, and by about 0.3 e at most, in perchlorates, where our DFT code's match a calculation with all the electrons."}, "notes": ["Sites are numbered by element in the order of the structure's list, and are given only where an element's atoms differ by 0.05 e or more.", "A Bader charge is not an oxidation state: in a salt it's usually smaller, and in an alloy it also counts how the atoms share the space.", "Our own script averages the atoms' charges, and gives any maximum of the density on a bond between two like atoms of a non-metal or metalloid to those atoms.", "The values leave out spin–orbit coupling.", "The remaining notes are on the crystal's structure and ground state.", "The gap in r²SCAN+rVV10 is typically 20 to 30% too narrow, by our tests."], "structure": {"cell": {"a": 6.632, "b": 7.277, "c": 7.666, "alpha": 101.12, "beta": 92.41, "gamma": 105.11}, "sites": [["In", "1a", 0, 0, 0], ["In", "1b", 0, 0, 0.5], ["H", "2i", 0.0243, 0.2523, 0.2977], ["H", "2i", 0.1867, 0.5438, 0.4493], ["H", "2i", 0.2384, 0.517, 0.2555], ["I", "2i", 0.2812, 0.4415, 0.8358], ["I", "2i", 0.4831, 0.0229, 0.2629], ["O", "2i", 0.0431, 0.8911, 0.7302], ["O", "2i", 0.1215, 0.4906, 0.3284], ["O", "2i", 0.1207, 0.2952, 0.9725], ["O", "2i", 0.1949, 0.2877, 0.6155], ["O", "2i", 0.2917, 0.9362, 0.4164], ["O", "2i", 0.3028, 0.9594, 0.059], ["O", "2i", 0.4751, 0.6293, 0.1431], ["O", "2i", 0.4805, 0.7188, 0.6771]], "relaxed_in": "r²SCAN+rVV10", "starting_structure": "a measured one from the Crystallography Open Database"}, "values": {"mean_charges_e": {"In": 2.08, "H": 0.62, "I": 2.73, "O": -1.18}, "charges_of_unlike_sites_e": {"O1": -1.28, "O2": -1.21, "O3": -1.18, "O4": -1.16, "O5": -1.17, "O6": -1.17, "O7": -1.14, "O8": -1.1}, "mean_basin_volumes_Å3": {"In": 11.5, "H": 1.9, "I": 16.3, "O": 15.6}}, "ground_state": {"method": "r²SCAN+rVV10", "program": "our DFT code", "energy_above_hull_meV_per_atom": 6, "magnetic_order": "none"}, "run_times": {"this_property": ["Our DFT code, r²SCAN+rVV10 single point with Bader charges (28 atoms, 120 k-points): 31 s on 16 vCPUs (AMD EPYC)."]}}